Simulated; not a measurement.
{"formula": "Rb3Mg2CdF9", "space_group": "P-3m1", "property": "electric field gradients and quadrupole couplings", "method": {"name": "r²SCAN", "program": "dft", "known_error": "In our tests on 74 crystals, 83 quadrupole couplings of various elements lay typically 10% from the measured ones, and within 25% four times in five, though small ones can be far off."}, "notes": ["The gradients are for atoms at rest. Vzz is the tensor's principal value of largest size. A coupling is the size of eQVzz/h, for the isotope's tabulated quadrupole moment Q (Stone, IAEA, INDC(NDS)-0833, 2021). A site's number counts its element's sites in the structure's order.", "The remaining notes are on the crystal's structure and ground state.", "The gap of a halide in r²SCAN is typically 25 to 35% too narrow, by our tests."], "structure": {"cell": {"a": 5.885, "c": 7.239}, "sites": [["Rb", "1a", 0, 0, 0], ["Rb", "2d", "1/3", "2/3", 0.3348], ["Mg", "2d", "1/3", "2/3", 0.846], ["Cd", "1b", 0, 0, 0.5], ["F", "3e", 0.5, 0, 0], ["F", "6i", 0.1757, 0.8243, 0.6816]], "relaxed_in": "r²SCAN", "starting_structure": "a calculated one from the Alexandria database"}, "values": {"sites": {"Rb1": {"Vzz_1e21_V_per_m2": 0.79, "asymmetry": 0.0, "isotope": "87Rb", "quadrupole_coupling_size_MHz": 2.54, "highest_NQR_line_MHz": 1.27}, "Rb2": {"Vzz_1e21_V_per_m2": -0.22, "asymmetry": 0.0, "isotope": "87Rb", "quadrupole_coupling_size_MHz": 0.713, "highest_NQR_line_MHz": 0.356}, "Mg": {"Vzz_1e21_V_per_m2": 0.084, "asymmetry": 0.0, "Vzz_axis": "along c", "isotope": "25Mg", "quadrupole_coupling_size_MHz": 0.404, "highest_NQR_line_MHz": 0.121}, "Cd": {"Vzz_1e21_V_per_m2": -1.4, "asymmetry": 0.0}, "F1": {"Vzz_1e21_V_per_m2": 5.26, "asymmetry": 0.02}, "F2": {"Vzz_1e21_V_per_m2": 6.72, "asymmetry": 0.01}}}, "ground_state": {"method": "r²SCAN", "program": "dft", "energy_above_hull_meV_per_atom": 2, "magnetic_order": "none"}, "run_times": {"this_property": ["r²SCAN single point with electric field gradients (15 atoms, 240 k-points): 21 s on 4 vCPUs (Intel Xeon)."]}}